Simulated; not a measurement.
{"formula": "Rh3Ir2", "space_group": "P2_1/m", "property": "orbital make-up of the electronic states", "method": {"name": "r²SCAN, with Löwdin's projections of the states", "program": "our DFT code", "known_error": "In our tests on 61 crystals, our DFT code and VASP agreed within 0.05 eV on a centre and 1 point on a share nine times in ten, but another choice of orbitals often changes a share by 10 to 60% of itself, and typically moves a centre by 0.1 eV, or by 0.3 for an early metal's d and 0.7 for a metal's p."}, "notes": ["Our DFT code projects the states on free atoms' orbitals, made orthogonal by Löwdin's method, and our own script averages over energy, so counts and shares are approximate.", "A shell's centre is the mean energy of the middle 80% of its filled states, over all its element's atoms, and its marks are the means around their 10% and 90% points. Its count includes its share of the bonds, so a formally empty shell has one too.", "Energies are from the Fermi level, and states are counted down to −12 eV. A shell may have gaps between its marks, so its centre is a mean and needn't be a level. Weight in a distant band can pull a mark far out, and the centre too.", "Densities of states are of both spins, and are converged to about 5%, except beside narrow peaks and in dips. Those at the Fermi level are averaged over about 0.1 eV, so beside a steep edge they take in its tail.", "The rest of the states lies in shells that aren't named, such as most elements' outer s, or in no orbital, as between the atoms. Most metals' empty p shells aren't projected on, so their neighbours' counts and shares take in part of that weight.", "These states are calculated without spin–orbit coupling, which would split Ir 5d."], "values": {"filled_shells": {"Rh 4d": {"electrons_per_atom": 8.1, "centre_eV": -3.25, "lower_mark_eV": -5.9, "upper_mark_eV": -0.8}, "Ir 5d": {"electrons_per_atom": 7.8, "centre_eV": -3.8, "lower_mark_eV": -6.4, "upper_mark_eV": -0.9}}, "states_at_the_fermi_level_per_eV_per_atom": 1.1, "mean_states_per_eV_per_atom_in_ranges_from_the_fermi_level": {"−1.5 to 0 eV": 1.1, "−0.3 to 0 eV": 1.04, "0 to 0.3 eV": 1.15, "0 to 1.5 eV": 1.08}, "shares_at_the_fermi_level_percent": {"Rh 4d": 61, "Ir 5d": 34, "the rest": 5}, "states_at_the_fermi_level_per_eV_per_atom_of_its_element": {"Rh 4d": 1.12, "Ir 5d": 0.93}}, "structure": {"cell": {"a": 6.032, "b": 3.817, "c": 6.038, "beta": 90.05}, "sites": [["Rh", "2e", 0.0515, 0.25, 0.1486], ["Rh", "2e", 0.6479, 0.25, 0.9521], ["Rh", "2e", 0.8494, 0.25, 0.5508], ["Ir", "2e", 0.25, 0.25, 0.7477], ["Ir", "2e", 0.4516, 0.25, 0.3517]], "relaxed_in": "r²SCAN", "starting_structure": "a calculated one from the Alexandria database"}, "ground_state": {"method": "r²SCAN", "program": "our DFT code", "energy_above_hull_meV_per_atom": 3, "magnetic_order": "none"}, "notes_on_the_results": {"notes": ["Within 1.5 eV of the Fermi level the density of states, per eV and atom and averaged over about 0.1 eV, is highest (1.59) at +0.55 eV. Within 1.5 eV of the Fermi level it is lowest (0.26) at the upper end of that range."]}, "run_times": {"this_property": ["Our DFT code, r²SCAN single point with density of states (10 atoms, 324 k-points, 2,057-point k-mesh for the density of states): 38 s on 16 vCPUs (AMD EPYC)."]}}